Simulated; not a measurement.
{"formula": "LiGaSiF6", "space_group": "P312", "property": "orbital make-up of the electronic states", "method": {"name": "r²SCAN, with Löwdin's projections of the states", "program": "our DFT code", "known_error": "In our tests on 61 crystals, our DFT code and VASP agreed within 0.05 eV on a centre and 1 point on a share nine times in ten, but another choice of orbitals often changes a share by 10 to 60% of itself, and typically moves a centre by 0.1 eV, or by 0.3 for an early metal's d and 0.7 for a metal's p."}, "notes": ["Our DFT code projects the states on free atoms' orbitals, made orthogonal by Löwdin's method, and our own script averages over energy, so counts and shares are approximate.", "A shell's centre is the mean energy of the middle 80% of its filled states, over all its element's atoms, and its marks are the means around their 10% and 90% points. Its count includes its share of the bonds, so a formally empty shell has one too.", "What a shell has below the lowest energy that is counted, as in the 2s bands of N, O and F, is left out, so its count can be short.", "Energies are from the valence-band top, and states are counted down to −12 eV, or −17 for Ga 4s. A shell may have gaps between its marks, so its centre is a mean and needn't be a level. Weight in a distant band can pull a mark far out, and the centre too.", "The shares of the highest filled and the lowest empty state are means over any states that are degenerate with them. Those within 0.3 eV can differ, since a flatter band nearby can outweigh that state.", "The rest of the states lies in shells that aren't named, such as most elements' outer s, or in no orbital, as between the atoms. Most metals' empty p shells aren't projected on, so their neighbours' counts and shares take in part of that weight.", "The remaining notes are on the crystal's structure and ground state.", "The gap of a halide in r²SCAN is typically 25 to 35% too narrow, by our tests."], "values": {"filled_shells": {"Ga 4s": {"electrons_per_atom": 1.9, "centre_eV": -1.04, "lower_mark_eV": -5.0, "upper_mark_eV": -0.2}, "Ga 4p": {"electrons_per_atom": 0.3, "centre_eV": -4.39, "lower_mark_eV": -6.5, "upper_mark_eV": -3.0}, "Si 3p": {"electrons_per_atom": 0.7, "centre_eV": -6.1, "lower_mark_eV": -6.3, "upper_mark_eV": -4.7}, "F 2p": {"electrons_per_atom": 5.6, "centre_eV": -4.0, "lower_mark_eV": -6.4, "upper_mark_eV": -2.4}}, "shares_within_0.3_eV_of_the_valence_band_top_percent": {"Ga 4s": 70, "F 2p": 27, "Si 3p": 1, "the rest": 2}, "shares_within_0.3_eV_of_the_conduction_band_bottom_percent": {"Ga 4p": 86, "F 2p": 5, "Si 3p": 1, "the rest": 8}, "shares_of_the_highest_filled_state_percent": {"Ga 4s": 69, "F 2p": 29, "the rest": 1}, "shares_of_the_lowest_empty_state_percent": {"Ga 4p": 86, "F 2p": 4, "the rest": 10}}, "structure": {"cell": {"a": 4.981, "c": 5.63}, "sites": [["Li", "1a", 0, 0, 0], ["Ga", "1d", "1/3", "2/3", 0.5], ["Si", "1e", "2/3", "1/3", 0], ["F", "6l", 0.3797, 0.0621, 0.8273]], "relaxed_in": "r²SCAN", "starting_structure": "a calculated one from the Alexandria database"}, "ground_state": {"method": "r²SCAN", "program": "our DFT code", "energy_above_hull_meV_per_atom": 73, "magnetic_order": "none"}, "run_times": {"this_property": ["Our DFT code, r²SCAN single point with density of states (9 atoms, 180 k-points, 1,690-point k-mesh for the density of states): 12 s on 16 vCPUs (Intel Xeon)."]}}